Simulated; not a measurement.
{"material": "amorphous Ga₃₀Ge₁₄As₆Te₅₀", "nominal_atomic_percent": {"As": 6.0, "Ga": 30.0, "Ge": 14.0, "Te": 50.0}, "how_its_cells_were_made": "A learned potential (a NEP) cooled 6 melts of about 100 atoms (starting temperature 1200 K) at 0.7 K/ps, under 0.3 GPa, and another, PET-MAD, annealed them. VASP, in r²SCAN+rVV10 without spin, then relaxed each glass's atoms and volume at 0 K. The melts were cooled under a load, which was chosen to bring six trial glasses near their measured densities. So fast a quench leaves more disorder than a real glass has, and the composition may really crystallise or unmix.", "cell": "Number 2 of 6. One cell's values scatter about the glass's.", "atoms_in_the_cell": {"As": 6, "Ga": 30, "Ge": 14, "Te": 50}, "structure": {"method": "A learned potential's quench, last relaxed in r²SCAN+rVV10 by our DFT code.", "cubic_cell_side_angstrom": 14.491, "positions_angstrom": {"As": [[12.86, 0.41, 6.17], [7.11, 3.25, 5.59], [14.19, 3.15, 8.11], [6.22, 0.09, 3.3], [0.49, 0.92, 7.32], [1.96, 1.47, 5.46]], "Ga": [[12.5, 12.37, 1.59], [13.26, 12.87, 4.86], [4.9, 2.24, 0.21], [4.1, 0.84, 9.31], [0.72, 2.72, 0.6], [6.05, 5.58, 0.09], [1.5, 3.59, 9.78], [8.12, 8.7, 12.86], [11.76, 14.08, 8.19], [2.27, 12.22, 11.32], [7.38, 8.95, 6.04], [10.44, 14.37, 12.09], [3.48, 13.69, 0.19], [13.03, 9.86, 7.93], [5.89, 11.8, 6.29], [11.72, 3.33, 8.46], [12.91, 4.33, 12.42], [10.28, 10.99, 10.48], [0.14, 9.44, 3.56], [7.16, 12.51, 13.3], [6.01, 1.06, 5.55], [4.96, 8.19, 8.49], [2.87, 11.56, 8.26], [2.37, 3.8, 5.95], [3.45, 6.81, 2.73], [5.71, 4.46, 9.15], [9.41, 2.55, 5.86], [9.8, 6.52, 0.45], [10.94, 1.57, 0.21], [13.74, 5.99, 1.86]], "Ge": [[3.9, 0.72, 6.78], [10.65, 8.63, 3.54], [11.2, 3.08, 2.19], [7.14, 5.08, 7.25], [8.08, 13.12, 4.25], [9.45, 6.09, 7.8], [1.81, 4.61, 13.81], [11.03, 13.57, 14.47], [6.49, 4.89, 3.76], [3.78, 9.71, 0.85], [8.2, 0.87, 1.96], [14.11, 10.5, 10.12], [11.77, 7.55, 10.92], [1.47, 10.56, 14.31]], "Te": [[9.23, 8.6, 10.39], [2.77, 9.17, 3.6], [8.53, 12.91, 11.0], [1.17, 13.14, 13.52], [12.37, 10.79, 12.03], [5.62, 6.97, 6.11], [6.29, 2.12, 10.01], [13.4, 1.93, 13.39], [9.81, 1.5, 8.29], [11.14, 11.5, 3.78], [2.81, 1.39, 1.6], [9.63, 9.12, 0.49], [1.63, 9.58, 11.71], [13.65, 9.97, 1.09], [6.75, 10.56, 4.08], [13.12, 7.35, 4.05], [5.39, 0.12, 13.1], [6.67, 10.22, 8.28], [0.07, 10.8, 5.92], [2.52, 8.99, 8.17], [14.43, 13.73, 2.68], [3.25, 4.82, 8.23], [6.9, 3.44, 1.41], [11.01, 4.6, 6.2], [11.04, 4.74, 10.63], [10.36, 1.12, 3.84], [0.03, 4.88, 6.24], [12.78, 7.36, 8.42], [10.89, 11.54, 7.96], [4.49, 12.06, 1.87], [8.08, 5.99, 12.97], [12.37, 6.33, 14.11], [0.7, 5.47, 11.53], [9.84, 8.3, 6.23], [9.18, 2.06, 12.88], [8.7, 12.73, 0.95], [13.88, 3.51, 2.79], [4.29, 4.25, 12.99], [5.94, 10.2, 12.84], [12.56, 0.23, 10.57], [1.59, 6.82, 0.75], [3.45, 12.7, 5.95], [4.54, 12.7, 10.08], [5.8, 7.53, 1.76], [7.49, 13.76, 6.95], [0.71, 12.79, 9.3], [5.53, 6.72, 10.53], [2.2, 1.5, 11.05], [9.85, 5.34, 2.83], [3.69, 4.41, 3.7]]}}, "density": {"method": "The volume that VASP's r²SCAN+rVV10 gave after the learned potential's quench.", "known_error": "It was about 4% under the measured density in 32 chalcogenide glasses and films.", "g_per_cm3": 5.42}, "thermal_conductivity": {"method": "Calculated by the harmonic theory of Allen and Feldman, in r²SCAN+rVV10 without spin, by our plane-wave PAW DFT code. That relaxed the cell's atoms again at its volume, to 0.003 eV/Å, and found its force constants by perturbation theory, at 420 eV and Γ. They were interpolated to 4×4×4 wavevectors, with the long-ranged forces of the Born charges. A mode's diffusivity sums its couplings to the others by the heat flux, and we gave that sum's delta function a Gaussian's standard deviation of 0.39 meV, which is four spacings of the lower half of the modes. The modes have Bose–Einstein statistics, and the structure is frozen at every temperature. Anharmonicity, the long free paths of sound waves, any electrons' heat and a film's interfaces are left out.", "known_error": "It usually reads low, and it failed its check on changes. For about 35 chalcogenide glasses and films at room temperature, it gave a median of about 0.75 of the measured value, and 0.6 to 1.15 for eight in ten. Most bulk selenides read about 0.7, as did Ge₂Sb₂Te₅, the best-measured film, while one laboratory's films and two Te-rich glasses mostly read high. It followed the changes among bulk Ge–Ga–Se glasses, but among like tellurides it did worse than assuming none. Other temperatures are unchecked, and many such glasses soften or crystallise below 600 K.", "at_300_k_w_per_m_k": 0.175, "along_x_y_and_z_at_300_k_w_per_m_k": [0.174, 0.188, 0.163], "by_temperature_w_per_m_k": {"100 K": 0.159, "150 K": 0.168, "200 K": 0.172, "250 K": 0.174, "300 K": 0.175, "400 K": 0.176, "500 K": 0.176, "600 K": 0.177}}, "dielectric_response": {"method": "Perturbation theory in r²SCAN+rVV10 by our DFT code, on one shifted k-point, with the ions' part from the harmonic modes at Γ. One soft mode can dominate that part in a cell.", "known_error": "These weren't checked against measurements, and defect levels in a quenched cell's gap can inflate them. In 99 chalcogenide cells the electronic constant was a median 6% above that of a method in VASP, and the static one 9%. In this cell, the program warned that the k-points may be too few for this response.", "electronic_dielectric_constant": 13.6, "static_dielectric_constant": 20.3, "mean_born_charges_e": {"As": -1.15, "Ga": 2.41, "Ge": 1.6, "Te": -1.75}}, "run_times": ["r²SCAN+rVV10 relaxation, perturbation theory with a field and Allen–Feldman sums in our DFT code (100 atoms): 3,825 s on 16 vCPUs (AMD EPYC)."]}